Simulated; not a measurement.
{"formula": "TbDy2YN4", "space_group": "P2/m", "property": "refractive index and optical absorption", "method": {"name": "r²SCAN by independent particles, moved to HSE06's gap, without excitons, local fields, phonons or spin–orbit coupling", "program": "our DFT code", "known_error": "We have no test with 4f electrons held in the core, and in our tests on 54 other crystals with direct gaps over 1.2 eV, it missed the refractive index measured below the gap by 3% on average."}, "notes": ["The onsets share the error of HSE06's gap. In our tests on six semiconductors with 4f electrons in the core, HSE06's gap was narrower than the measured one, mostly an edge of absorption, by 0.35 eV on average and by up to 0.6.", "The remaining notes are on the crystal's structure and ground state.", "Tb and Dy are calculated as trivalent, with their 4f electrons held in the core, so those moments and levels are left out. Their PAW files are pslibrary's, regenerated with an added f projector that was set by agreement with VASP."], "caution": "Some of these results are doubtful; see the notes after them.", "structure": {"cell": {"a": 6.001, "b": 3.464, "c": 6.001, "beta": 109.47}, "sites": [["Tb", "1a", 0, 0, 0], ["Dy", "1f", 0, 0.5, 0.5], ["Dy", "1g", 0.5, 0, 0.5], ["Y", "1e", 0.5, 0.5, 0], ["N", "2m", 0.2502, 0, 0.7491], ["N", "2n", 0.2509, 0.5, 0.2513]], "relaxed_in": "r²SCAN", "starting_structure": "a calculated one from the Alexandria database"}, "values": {"refractive_index_at_long_wavelengths": 3.08, "electronic_permittivity": 9.48, "refractive_index_at_589_nm": 2.91, "birefringence_at_long_wavelengths": 0.003, "birefringence_at_589_nm": 0.0, "abbe_number": null, "onset_of_direct_absorption_at_1_per_μm_eV": 1.19, "onset_above_band_gap_eV": 0.3, "onset_of_direct_absorption_at_10_per_μm_eV": 1.35, "direct_absorption_at_589_nm_per_μm": 21, "efficiency_of_an_ideal_solar_cell_0.5_μm_thick_by_direct_absorption_percent": 23.0}, "ground_state": {"method": "r²SCAN", "program": "our DFT code", "energy_above_hull_meV_per_atom": 1, "magnetic_order_without_4f_moments": "none"}, "notes_on_the_results": {"notes": ["Every transition is moved up by 0.49 eV, which makes the least direct gap 0.89 eV, as in HSE06. That is also its band gap.", "The transition across r²SCAN's least direct gap, at Γ, is weak: its Kane energy 2|p|²/m is 0.03 eV, as a mean over polarisations. That is summed over the 3 transitions within about 0.03 eV of the lowest. The first transition at that point whose mean Kane energy is 1 eV or more lies 0.36 eV higher.", "Direct absorption that is under 1 per μm, but can still matter in a thick piece, begins at the least direct gap of 0.89 eV.", "The polarisations' onsets lie close together: their spread, from where one reaches 1 per μm to where all do, is 0.01 eV.", "Up to 8 eV, the mean ε₂, smoothed by 0.1 eV, has a peak of 6.2 at 1.6 eV.", "Light of 589 nm lies above the direct gap, so the index there is the real part of a complex one, which we haven't tested and which can change fast with the wavelength. The index doesn't rise from 656 nm to 486, where it is 3.05 and 2.73, so it has no Abbe number.", "Sunlight (AM1.5G) offers 52.1 mA/cm² above the band gap of 0.89 eV, of which a film 500 nm thick on a mirror, with no reflection at its front, absorbs 41.7. With only the radiative loss of a perfect absorber with that gap, a film's efficiency would be 23.0%. That is as uncertain as the absorption near the edge.", "The shift exceeds the gap that it corrects, so the strength of the absorption near the edge is uncertain. The 4f electrons of Tb and Dy are held in the core, so every transition from or to them is missing, and the real crystal can absorb light below these onsets.", "The remaining notes are on the crystal's structure and ground state.", "In r²SCAN, a gap as narrow as this crystal's is often half the real one, or less."]}, "run_times": {"this_property": ["Our DFT code, HSE06 single point with band energies (8 atoms, 128 k-points, bands at 1 k-point): 93 s on 16 vCPUs (Intel Xeon).", "Our DFT code, r²SCAN single point with independent-particle optics (8 atoms, 250 k-points, 78 bands, k·p interpolation between the k-points): 92 s on 4 vCPUs (Intel Xeon).", "Our DFT code, r²SCAN single point with independent-particle optics (8 atoms, 250 k-points, 1 k-point for the optics, 30 empty bands): 34 s on 4 vCPUs (Intel Xeon).", "Together these used 33 vCPU-minutes."]}}